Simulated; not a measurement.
{"formula": "K2CaCu2Br6", "space_group": "C2/m", "property": "orbital make-up of the electronic states", "method": {"name": "r²SCAN+rVV10, with Löwdin's projections of the states", "program": "our DFT code", "known_error": "In our tests on 61 crystals, our DFT code and VASP agreed within 0.05 eV on a centre and 1 point on a share nine times in ten, but another choice of orbitals often changes a share by 10 to 60% of itself, and typically moves a centre by 0.1 eV, or by 0.3 for an early metal's d and 0.7 for a metal's p."}, "notes": ["Our DFT code projects the states on free atoms' orbitals, made orthogonal by Löwdin's method, and our own script averages over energy, so counts and shares are approximate.", "A shell's centre is the mean energy of the middle 80% of its filled states, over all its element's atoms, and its marks are the means around their 10% and 90% points. Its count includes its share of the bonds, so a formally empty shell has one too.", "Energies are from the valence-band top, and states are counted down to −12 eV, or −17 for K 3p and Br 4p. A shell may have gaps between its marks, so its centre is a mean and needn't be a level. Weight in a distant band can pull a mark far out, and the centre too.", "The shares of the highest filled and the lowest empty state are means over any states that are degenerate with them. Those within 0.3 eV can differ, since a flatter band nearby can outweigh that state.", "The empty d shell of Ca is projected on for the shares, and not for the counts.", "The d shell of Ca is wide enough to take in part of the neighbours' states, so its weight in the filled states can be too high.", "These states are calculated without spin–orbit coupling, which would split Br 4p.", "The remaining notes are on the crystal's structure and ground state.", "r²SCAN binds monovalent Cu in halides too weakly against divalent Cu and the metal, by 0.3 to 0.5 eV for each Cu atom in our tests against measurement. So it makes the real CuCl, CuBr and CuI unstable, and halides with less Cu too stable.", "r²SCAN+rVV10 puts Cu's and Ag's filled d levels too high, so such a compound's gap is typically 1 to 2 eV too narrow, and can close."], "caution": "Some of these results are doubtful; see the notes after them.", "values": {"filled_shells": {"K 3p": {"electrons_per_atom": 6.0, "centre_eV": -13.68, "lower_mark_eV": -13.7, "upper_mark_eV": -13.6}, "Cu 3d": {"electrons_per_atom": 9.8, "centre_eV": -0.94, "lower_mark_eV": -3.0, "upper_mark_eV": -0.3}, "Br 4p": {"electrons_per_atom": 5.7, "centre_eV": -3.14, "lower_mark_eV": -4.4, "upper_mark_eV": -1.6}}, "shares_within_0.3_eV_of_the_valence_band_top_percent": {"Cu 3d": 72, "Br 4p": 25, "Ca 3d": 1, "the rest": 2}, "shares_within_0.3_eV_of_the_conduction_band_bottom_percent": {"Br 4p": 11, "Ca 3d": 10, "Cu 3d": 5, "the rest": 75}, "shares_of_the_highest_filled_state_percent": {"Cu 3d": 66, "Br 4p": 32, "the rest": 2}, "shares_of_the_lowest_empty_state_percent": {"Br 4p": 8, "Cu 3d": 5, "Ca 3d": 1, "the rest": 86}}, "structure": {"cell": {"a": 13.244, "b": 7.679, "c": 7.692, "beta": 121.38}, "sites": [["K", "4i", 0.2382, 0, 0.7066], ["Ca", "2a", 0, 0, 0], ["Cu", "4i", 0.4533, 0, 0.3038], ["Br", "4i", 0.2458, 0, 0.133], ["Br", "8j", 0.0617, 0.2493, 0.3173]], "relaxed_in": "r²SCAN+rVV10", "starting_structure": "a calculated one from the Alexandria database"}, "ground_state": {"method": "r²SCAN+rVV10", "program": "our DFT code", "energy_above_hull_meV_per_atom": 68, "magnetic_order": "none"}, "notes_on_the_results": {"notes": ["The highest energy at which K 3p holds most of the states is −13.61 eV, and the next band begins 8.20 eV above that.", "The rest of the states lies in shells that aren't named, such as most elements' outer s, or in no orbital, as between the atoms. At the conduction-band bottom it is so large that the named shells are a poor description. Most metals' empty p shells aren't projected on, so their neighbours' counts and shares take in part of that weight."]}, "run_times": {"this_property": ["Our DFT code, r²SCAN+rVV10 single point with density of states, 2 runs (11 atoms, 4×4×4 k-mesh, 9×9×9 k-mesh for the density of states): 39 to 47 s each on 16 vCPUs (Intel Xeon).", "Of these, the runs added for the analysis of the shells (methods run: r²SCAN+rVV10) used 10 vCPU-minutes.", "Of these, the runs added for the analysis of the band edges (methods run: r²SCAN+rVV10) used 13 vCPU-minutes.", "A calculation may also rest on runs that weren't added for it."]}}